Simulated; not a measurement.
{"formula": "PuRhAsH", "space_group": "P4/nmm", "property": "electric field gradients and quadrupole couplings", "method": {"name": "r²SCAN", "program": "dft", "known_error": "In our tests on 74 crystals, none a known magnet or with a U, 83 quadrupole couplings lay typically 10% from the measured ones, but small ones can be far off, and in four salts with nearly degenerate d orbitals Fe's Mössbauer splittings were mostly 1.6 to 3 times too large."}, "notes": ["The gradients are for atoms at rest. Vzz is the tensor's principal value of largest size. A coupling is the size of eQVzz/h, for the isotope's tabulated quadrupole moment Q (Stone, IAEA, INDC(NDS)-0833, 2021).", "Spin–orbit coupling is left out, which can move the gradients at and beside Pu. In our tests it moved some heavy elements' by next to nothing, and Bi's in Bi₂Se₃ by over half.", "The gradients are those of the magnetic state, whose order, uneven filling of the orbitals or slight distortion can give a site a gradient or an asymmetry that the structure's symmetry forbids. Where it makes a site's atoms differ, the largest is given. An NQR line leaves out the hyperfine field of that order, which would split it.", "Our tests had no ²H.", "The remaining notes are on the crystal's structure and ground state.", "A partly filled 5f shell has several states in r²SCAN, and a calculation can end in one that is up to 0.1 eV per atom above the lowest, with another gap and another ranking of the magnetic orders. In our tests, r²SCAN's volumes for metals with moments on plutonium ran from 6% too small to 10% too large.", "The ground state's moments on plutonium are the spins alone, without the orbital moments that spin–orbit coupling brings. The real moments on plutonium, and their order, may be quite different, and in many such metals they vanish.", "DFT can miss strong correlation in the 5f bands of plutonium, so the real states at the Fermi level may be quite different.", "r²SCAN can give a metal moments that are too large, or that the real one lacks, and can choose the wrong order."], "caution": "Some of these results are doubtful; see the notes after them.", "structure": {"origin_choice": 2, "cell": {"a": 4.018, "c": 7.506}, "sites": [["Pu", "2c", 0.25, 0.25, 0.3441], ["Rh", "2a", 0.75, 0.25, 0], ["As", "2c", 0.25, 0.25, 0.8042], ["H", "2b", 0.75, 0.25, 0.5]], "relaxed_in": "r²SCAN", "starting_structure": "a calculated one from the Alexandria database"}, "values": {"sites": {"Pu": {"Vzz_1e21_V_per_m2": null}, "Rh": {"Vzz_1e21_V_per_m2": -1.73, "asymmetry": 0.74}, "As": {"Vzz_1e21_V_per_m2": 1.18, "asymmetry": 0.72, "Vzz_axis": "along c", "isotope": "75As", "quadrupole_coupling_size_MHz": 8.85, "highest_NQR_line_MHz": 4.79}, "H": {"Vzz_1e21_V_per_m2": -0.13, "asymmetry": 0.25, "isotope": "2H", "quadrupole_coupling_size_MHz": 0.0088, "highest_NQR_line_MHz": 0.0071}}}, "ground_state": {"method": "r²SCAN", "program": "dft", "energy_above_hull_meV_per_atom": 0, "magnetic_order": "antiferromagnetic"}, "notes_on_the_results": {"notes": ["In 10²¹ V/m², Vzz comes out as +11.8 (asymmetry 0.25) at Pu. That isn't given as a value, since the f shell may be partly filled, and this calculation can't be relied on for which of its orbitals are filled.", "By Löwdin's projections, As's p orbital along the axis of Vzz holds 1.14 electrons, and the two across it 1.15 each on average. These counts move charge from anions to cations, so they compare only between sites with like neighbours, and to about 0.03 electron. In our tests an imbalance of under 0.2 electron followed the gradient poorly.", "At Rh and H, a coarser mesh of k-points may change the gradient by up to a quarter, or by 0.04 × 10²¹ V/m² where it is small."]}, "run_times": {"this_property": ["r²SCAN single point with electric field gradients, 2 runs (16 atoms, spin-polarised): 80 s (432 k-points) and 2.3 min (864 k-points) on 16 vCPUs (Intel Xeon).", "r²SCAN single point (16 atoms, 432 k-points, spin-polarised): 82 s on 16 vCPUs (Intel Xeon).", "Together these used 80 vCPU-minutes."]}}